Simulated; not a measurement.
{"series": "Wet etching by H₃PO₄, with 3 further water molecules: Si–NHSiH₃, with OH or F on the centre", "what_changes": "the number of F groups on the centre", "about": "These values are gathered from the members' own records, and the series may have further members that aren't given here. A pair of members is compared in the methods that have both. The methods disagree on it if two put it in opposite orders, each by more than any stated margin, and it's otherwise too close to tell if one is within that margin. Signs are counted likewise. A percentage is null where the mean size is within the margin. Agreement between methods doesn't show that they're right.", "quantities": [{"quantity": "the free-energy barrier at 25 °C, in kJ/mol, as the largest rise from the separate reactants, their complex or an intermediate", "methods_and_checks": ["Each cluster is a free molecule, whose name gives the bond that breaks after a dash, or as atoms 1 and 2 of its SMILES, and one step's rate isn't a film's etch rate. The functionals' values are def2-TZVPD single points by PySCF 2.15.1, in SMD water unless another continuum is named, on B3LYP-D4's structures, which a learned potential proposed, and with B3LYP-D4's vibrations. Any CCSD(T) is Psi4 1.11's DLPNO, with MP2's correction to the basis limit and ωB97M-V's solvation. The separate reactants are the cluster alone, and the etchant with its waters, each at 1 mol/L but for water, which is pure. Every method's barrier is along the path whose top is the lowest found by ωB97M-V, though it may start from a minimum beside that path, and every method's highest free energy is on that same path, which needn't be the lowest by the other methods. These calculations missed their check against measurements. ωB97M-V's barriers are 13 kJ/mol (17%) off on average for molecules in water, and order 49 of 53 clearly different pairs rightly, but its differences are about as far off as the measured ones are large. Against films' etch rates it's 27 kJ/mol (30%) off for Si, Ge and their compounds, and 44 (54%) too low for metals' oxides. It orders only 24 of 35 clear pairs of films rightly, and wrongly makes nitride faster than silica in dilute HF, and Ge slower than Si in H₂O₂."], "members": [{"member": "Si(OH)₃–NHSiH₃", "note": "Associative.", "ωB97M-V": 42.7, "PBE0-D3(BJ)": 39.0, "r²SCAN-D4": 34.1, "LC-ωPBE-D3(BJ)": 43.8, "CCSD(T)": 49.6, "ωB97M-V in C-PCM": 39.8}, {"member": "Si(OH)₂F–NHSiH₃", "note": "Associative.", "ωB97M-V": 36.2, "PBE0-D3(BJ)": 30.2, "r²SCAN-D4": 26.4, "LC-ωPBE-D3(BJ)": 30.9, "ωB97M-V in C-PCM": 34.2}, {"member": "Si(OH)F₂–NHSiH₃", "note": "Associative.", "ωB97M-V": 32.7, "PBE0-D3(BJ)": 27.3, "r²SCAN-D4": 24.1, "LC-ωPBE-D3(BJ)": 32.4, "ωB97M-V in C-PCM": 38.7}, {"member": "SiF₃–NHSiH₃", "note": "Associative.", "ωB97M-V": 43.8, "PBE0-D3(BJ)": 42.0, "r²SCAN-D4": 38.8, "LC-ωPBE-D3(BJ)": 47.2, "CCSD(T)": 43.4, "ωB97M-V in C-PCM": 44.0}], "agreement": {"margin": 4.0, "all methods": {"on_each_member's_sign": {"agree": 4, "disagree": 0}, "on_each_pair's_order": {"agree": 3, "disagree": 1, "too_close_to_tell": 2}}, "PBE0-D3(BJ) against ωB97M-V": {"on_each_member's_sign": {"agree": 4, "disagree": 0}, "on_each_pair's_order": {"agree": 4, "disagree": 0, "too_close_to_tell": 2}, "mean_difference": -4.23, "mean_absolute_difference_as_percent_of_the_mean_size": 10.9, "mean_absolute_difference_in_changes_between_members_as_percent_of_their_mean_size": 35.9}, "r²SCAN-D4 against ωB97M-V": {"on_each_member's_sign": {"agree": 4, "disagree": 0}, "on_each_pair's_order": {"agree": 4, "disagree": 0, "too_close_to_tell": 2}, "mean_difference": -8.0, "mean_absolute_difference_as_percent_of_the_mean_size": 20.6, "mean_absolute_difference_in_changes_between_members_as_percent_of_their_mean_size": 36.2}, "LC-ωPBE-D3(BJ) against ωB97M-V": {"on_each_member's_sign": {"agree": 4, "disagree": 0}, "on_each_pair's_order": {"agree": 4, "disagree": 0, "too_close_to_tell": 2}, "mean_difference": -0.275, "mean_absolute_difference_as_percent_of_the_mean_size": 6.5, "mean_absolute_difference_in_changes_between_members_as_percent_of_their_mean_size": 69.1}, "ωB97M-V in C-PCM against ωB97M-V": {"on_each_member's_sign": {"agree": 4, "disagree": 0}, "on_each_pair's_order": {"agree": 3, "disagree": 0, "too_close_to_tell": 3}, "mean_difference": 0.325, "mean_absolute_difference_as_percent_of_the_mean_size": 7.1, "mean_absolute_difference_in_changes_between_members_as_percent_of_their_mean_size": 72.6}, "CCSD(T) against ωB97M-V": {"on_each_member's_sign": {"agree": 2, "disagree": 0}, "on_each_pair's_order": {"agree": 0, "disagree": 0, "too_close_to_tell": 1}, "mean_difference": 3.25, "mean_absolute_difference_as_percent_of_the_mean_size": 8.4, "mean_absolute_difference_in_changes_between_members_as_percent_of_their_mean_size": null}}}, {"quantity": "the path's highest free energy above the separate reactants at 25 °C, in kJ/mol", "methods_and_checks": ["Each cluster is a free molecule, whose name gives the bond that breaks after a dash, or as atoms 1 and 2 of its SMILES, and one step's rate isn't a film's etch rate. The functionals' values are def2-TZVPD single points by PySCF 2.15.1, in SMD water unless another continuum is named, on B3LYP-D4's structures, which a learned potential proposed, and with B3LYP-D4's vibrations. Any CCSD(T) is Psi4 1.11's DLPNO, with MP2's correction to the basis limit and ωB97M-V's solvation. The separate reactants are the cluster alone, and the etchant with its waters, each at 1 mol/L but for water, which is pure. Every method's barrier is along the path whose top is the lowest found by ωB97M-V, though it may start from a minimum beside that path, and every method's highest free energy is on that same path, which needn't be the lowest by the other methods. These calculations missed their check against measurements. ωB97M-V's barriers are 13 kJ/mol (17%) off on average for molecules in water, and order 49 of 53 clearly different pairs rightly, but its differences are about as far off as the measured ones are large. Against films' etch rates it's 27 kJ/mol (30%) off for Si, Ge and their compounds, and 44 (54%) too low for metals' oxides. It orders only 24 of 35 clear pairs of films rightly, and wrongly makes nitride faster than silica in dilute HF, and Ge slower than Si in H₂O₂."], "members": [{"member": "Si(OH)₃–NHSiH₃", "ωB97M-V": 42.7, "PBE0-D3(BJ)": 39.0, "r²SCAN-D4": 34.1, "LC-ωPBE-D3(BJ)": 43.8, "CCSD(T)": 49.6, "ωB97M-V in C-PCM": 39.8}, {"member": "Si(OH)₂F–NHSiH₃", "ωB97M-V": 36.2, "PBE0-D3(BJ)": 30.2, "r²SCAN-D4": 26.4, "LC-ωPBE-D3(BJ)": 30.9, "ωB97M-V in C-PCM": 34.2}, {"member": "Si(OH)F₂–NHSiH₃", "ωB97M-V": 32.7, "PBE0-D3(BJ)": 27.3, "r²SCAN-D4": 24.1, "LC-ωPBE-D3(BJ)": 27.2, "ωB97M-V in C-PCM": 33.6}, {"member": "SiF₃–NHSiH₃", "ωB97M-V": 29.7, "PBE0-D3(BJ)": 31.4, "r²SCAN-D4": 25.7, "LC-ωPBE-D3(BJ)": 32.9, "CCSD(T)": 39.4, "ωB97M-V in C-PCM": 34.5}], "agreement": {"margin": 4.0, "all methods": {"on_each_member's_sign": {"agree": 4, "disagree": 0}, "on_each_pair's_order": {"agree": 3, "disagree": 0, "too_close_to_tell": 3}}, "PBE0-D3(BJ) against ωB97M-V": {"on_each_member's_sign": {"agree": 4, "disagree": 0}, "on_each_pair's_order": {"agree": 3, "disagree": 0, "too_close_to_tell": 3}, "mean_difference": -3.35, "mean_absolute_difference_as_percent_of_the_mean_size": 11.9, "mean_absolute_difference_in_changes_between_members_as_percent_of_their_mean_size": 58.4}, "r²SCAN-D4 against ωB97M-V": {"on_each_member's_sign": {"agree": 4, "disagree": 0}, "on_each_pair's_order": {"agree": 3, "disagree": 0, "too_close_to_tell": 3}, "mean_difference": -7.75, "mean_absolute_difference_as_percent_of_the_mean_size": 21.9, "mean_absolute_difference_in_changes_between_members_as_percent_of_their_mean_size": 40.9}, "LC-ωPBE-D3(BJ) against ωB97M-V": {"on_each_member's_sign": {"agree": 4, "disagree": 0}, "on_each_pair's_order": {"agree": 3, "disagree": 0, "too_close_to_tell": 3}, "mean_difference": -1.63, "mean_absolute_difference_as_percent_of_the_mean_size": 10.7, "mean_absolute_difference_in_changes_between_members_as_percent_of_their_mean_size": 76.5}, "ωB97M-V in C-PCM against ωB97M-V": {"on_each_member's_sign": {"agree": 4, "disagree": 0}, "on_each_pair's_order": {"agree": 3, "disagree": 0, "too_close_to_tell": 3}, "mean_difference": 0.2, "mean_absolute_difference_as_percent_of_the_mean_size": 7.5, "mean_absolute_difference_in_changes_between_members_as_percent_of_their_mean_size": 61.2}, "CCSD(T) against ωB97M-V": {"on_each_member's_sign": {"agree": 2, "disagree": 0}, "on_each_pair's_order": {"agree": 1, "disagree": 0}, "mean_difference": 8.3, "mean_absolute_difference_as_percent_of_the_mean_size": 22.9, "mean_absolute_difference_in_changes_between_members_as_percent_of_their_mean_size": 21.5}}}, {"quantity": "the free energy of the whole reaction with the neutral reagent, between separate molecules with no explicit water at 25 °C, in kJ/mol", "methods_and_checks": ["Each cluster is a free molecule, whose name gives the bond that breaks after a dash, or as atoms 1 and 2 of its SMILES, and one step's rate isn't a film's etch rate. The functionals' values are def2-TZVPD single points by PySCF 2.15.1, in SMD water unless another continuum is named, on B3LYP-D4's structures, which a learned potential proposed, and with B3LYP-D4's vibrations. Any CCSD(T) is Psi4 1.11's DLPNO, with MP2's correction to the basis limit and ωB97M-V's solvation. The separate reactants are the cluster alone, and the etchant with its waters, each at 1 mol/L but for water, which is pure.", "Against eight measured equilibria, ωB97M-V's net reactions are 28 kJ/mol (109%) too favourable for the four in which HF replaces a borate's OH, and 6 (47%) off on average for the rest."], "members": [{"member": "Si(OH)₃–NHSiH₃", "ωB97M-V": -30.0, "PBE0-D3(BJ)": -28.2, "r²SCAN-D4": -32.0, "LC-ωPBE-D3(BJ)": -28.0, "CCSD(T)": -30.6, "ωB97M-V in C-PCM": -35.9}, {"member": "Si(OH)₂F–NHSiH₃", "ωB97M-V": -22.2, "PBE0-D3(BJ)": -20.4, "r²SCAN-D4": -24.4, "LC-ωPBE-D3(BJ)": -20.7, "CCSD(T)": -23.2, "ωB97M-V in C-PCM": -25.5}, {"member": "Si(OH)F₂–NHSiH₃", "ωB97M-V": -10.6, "PBE0-D3(BJ)": -9.2, "r²SCAN-D4": -13.7, "LC-ωPBE-D3(BJ)": -8.5, "CCSD(T)": -12.9, "ωB97M-V in C-PCM": -14.2}, {"member": "SiF₃–NHSiH₃", "ωB97M-V": -6.0, "PBE0-D3(BJ)": -4.5, "r²SCAN-D4": -9.4, "LC-ωPBE-D3(BJ)": -3.5, "CCSD(T)": -8.1, "ωB97M-V in C-PCM": -10.7}], "agreement": {"margin": 4.0, "all methods": {"on_each_member's_sign": {"agree": 3, "disagree": 0, "too_close_to_tell": 1}, "on_each_pair's_order": {"agree": 5, "disagree": 0, "too_close_to_tell": 1}}, "PBE0-D3(BJ) against ωB97M-V": {"on_each_member's_sign": {"agree": 4, "disagree": 0}, "on_each_pair's_order": {"agree": 6, "disagree": 0}, "mean_difference": 1.63, "mean_absolute_difference_as_percent_of_the_mean_size": 9.4, "mean_absolute_difference_in_changes_between_members_as_percent_of_their_mean_size": 1.8}, "r²SCAN-D4 against ωB97M-V": {"on_each_member's_sign": {"agree": 4, "disagree": 0}, "on_each_pair's_order": {"agree": 6, "disagree": 0}, "mean_difference": -2.67, "mean_absolute_difference_as_percent_of_the_mean_size": 15.6, "mean_absolute_difference_in_changes_between_members_as_percent_of_their_mean_size": 6.1}, "LC-ωPBE-D3(BJ) against ωB97M-V": {"on_each_member's_sign": {"agree": 3, "disagree": 0, "too_close_to_tell": 1}, "on_each_pair's_order": {"agree": 6, "disagree": 0}, "mean_difference": 2.02, "mean_absolute_difference_as_percent_of_the_mean_size": 11.8, "mean_absolute_difference_in_changes_between_members_as_percent_of_their_mean_size": 3.7}, "CCSD(T) against ωB97M-V": {"on_each_member's_sign": {"agree": 4, "disagree": 0}, "on_each_pair's_order": {"agree": 6, "disagree": 0}, "mean_difference": -1.5, "mean_absolute_difference_as_percent_of_the_mean_size": 8.7, "mean_absolute_difference_in_changes_between_members_as_percent_of_their_mean_size": 7.4}, "ωB97M-V in C-PCM against ωB97M-V": {"on_each_member's_sign": {"agree": 4, "disagree": 0}, "on_each_pair's_order": {"agree": 5, "disagree": 0, "too_close_to_tell": 1}, "mean_difference": -4.38, "mean_absolute_difference_as_percent_of_the_mean_size": 25.4, "mean_absolute_difference_in_changes_between_members_as_percent_of_their_mean_size": 10.6}}}]}